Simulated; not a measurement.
{"material": "amorphous SiO₂/largely crystalline HfO₂ with an oxide layer of 50% Tl and 50% Y", "family": "dipole layers between amorphous silica and largely crystalline hafnia", "design": {"dopant": "Y", "codopant": "Tl", "share": 50}, "added_cations_1e14_per_cm2": {"Tl": 3.63, "Y": 3.63}, "method": "Learned potentials made this structure. NEP89 quenched the two films, and PET-MAD relaxed them, and then, with every mass set to 25 u, melted the middle of the stack at 5000 K, held it at 3200 K for 4.5 ps, cooled it to 1400 K in 9 ps and then to 100 K, and relaxed it. r²SCAN at 500 eV (PAW, Γ point, dipole correction) then relaxed it for up to 12 steps, towards 0.12 eV/Å. Atoms tagged 0 stayed where the potentials put them, and those tagged 2 moved as one body. The undoped stacks' and crystalline oxides' values were calculated beforehand in the DFT code, with the same PAW files. A threshold shift is the vacuum step of a blank, which is the same stack with a layer of HfO₂, less this stack's.", "check_against_measurements": "This method missed its check: for six elements, differences between mean shifts were 0.32 V off, where 0.25 was allowed and predicting no change gives 0.44. That supports a large change's direction, and not its size. The other quantities are unchecked. No measured shift was compared for Tl. Measured with Y alone, in other stacks: −0.14 V for 0.1 nm of its oxide, and −0.22 V for 0.7 nm (Zheng et al., IEEE Transactions on Electron Devices, 2022).", "limits": "There is no silicon channel, gate metal or fixed charge, and the layer was put at the interface by hand. The potentials have no explicit long-range electrostatics. PET-MAD's energies favour large dipoles more than r²SCAN's do, so it probably exaggerates differences between layers. The slab's free faces can set its gap. The melt's height is fixed by an assumed volume for each oxide, which the added thickness mostly repeats.", "note": "This is one small glass. Its step scatters from glass to glass by 0.6 to 1.2 V, depending on the layer, so only the mean of many is a prediction. A state's shares are as the DFT code divides it among the atoms, and another division would give other shares.", "zero_of_the_shifts": "The blank only adds HfO₂ to HfO₂, which should shift nothing, yet its vacuum step lies 0.26 ± 0.05 V from that of the stack with no layer, for an unknown cause. So the zero of these shifts is unsure by about that much, and those from the blank were mostly more negative than the measured ones.", "threshold_shift_of_all_cells_V": {"mean": -0.823, "standard_error": 0.08, "cells": 124, "mean_from_the_stack_with_no_layer": -0.56}, "r2SCAN": {"vacuum_step_hafnia_less_silica_eV": -0.614, "slab_gap_eV": 3.973, "highest_filled_state_shares": {"O": 0.64, "Si": 0.01, "Hf": 0.01, "Y": 0.02, "Tl": 0.32}, "lowest_empty_state_shares": {"O": 0.41, "Si": 0.02, "Hf": 0.06, "Y": 0.05, "Tl": 0.46}, "threshold_shift_V": -0.979, "largest_force_left_eV_per_angstrom": 0.055, "dopants": {"Tl": {"effective_coordination_number": 2.94, "oxygen_bond_angstrom": 2.572, "share_of_its_oxygens_on_Si": 0.53, "share_of_its_oxygens_on_Hf": 0.47}, "Y": {"effective_coordination_number": 5.65, "oxygen_bond_angstrom": 2.288, "share_of_its_oxygens_on_Si": 0.12, "share_of_its_oxygens_on_Hf": 0.81}}, "Si_O_Si_bridges": 46, "oxygens_on_one_Si": 4, "O_O_bonds": 0}, "structure_from_the_learned_potentials": {"cell_angstrom": [10.5, 10.5, 29.0], "elements": "O O O Si O O Si O O Si Si Si O O Si Si O Si O Si O Si Si Si O O Si O Si O O O Si Si O O Si O O Si O O Si O O O O O O O O O O Si O Si Si O O Si O O O O O O O O Si O O O O O O O Hf Hf Hf Hf Hf Hf O Hf O Hf O O O O Hf O Hf O O O Hf O O Hf O O O O O O Hf Hf O O O O Hf Hf O O O O O O O O O O Hf O O O O O Hf Hf Hf Hf O Hf O Hf O O O O O Hf Y O Tl Y Tl O Tl Y O O Tl O O Y O O", "tags": "1001000010000011101111011111001000101000010000101111001100011000011101012112222121111112122211222211221111112121212121112122212122112222121212211111111111111111", "positions_angstrom": [[9.665, 9.569, 13.822], [1.394, 6.51, 7.393], [8.62, 4.161, 5.135], [0.53, 6.646, 11.051], [8.257, 10.079, 8.675], [5.277, 7.773, 5.607], [3.845, 8.242, 6.175], [9.301, 0.424, 6.574], [4.943, 8.303, 10.123], [4.896, 7.31, 8.886], [1.675, 0.043, 8.761], [8.517, 4.153, 8.263], [9.757, 8.275, 7.307], [2.667, 0.768, 7.724], [8.239, 10.242, 10.336], [7.07, 2.461, 11.014], [5.725, 2.295, 11.939], [6.628, 7.547, 6.461], [4.236, 5.942, 9.492], [2.74, 0.135, 11.781], [4.117, 2.021, 9.899], [6.742, 6.824, 13.284], [4.367, 3.67, 6.178], [5.469, 8.994, 11.462], [9.603, 9.71, 11.066], [9.916, 5.491, 11.505], [8.348, 5.116, 11.186], [0.371, 7.772, 12.207], [2.022, 5.938, 6.01], [6.277, 7.185, 8.028], [6.864, 9.663, 10.981], [3.202, 4.806, 6.044], [3.911, 0.792, 6.713], [8.727, 9.536, 7.224], [6.51, 2.74, 9.502], [3.847, 7.892, 7.779], [10.438, 9.342, 12.465], [3.892, 2.138, 5.755], [4.679, 3.568, 7.767], [0.535, 7.675, 8.113], [0.061, 2.708, 6.304], [7.982, 3.62, 11.691], [7.195, 4.681, 5.806], [7.486, 8.92, 6.393], [1.434, 8.998, 8.357], [0.747, 5.16, 5.293], [8.047, 7.25, 14.109], [3.81, 9.864, 5.932], [0.081, 7.142, 9.58], [8.136, 1.278, 10.837], [5.819, 8.061, 12.716], [3.098, 1.687, 12.237], [7.202, 4.192, 7.344], [10.064, 4.243, 5.955], [7.289, 6.091, 11.897], [3.039, 5.09, 10.249], [5.148, 2.332, 8.696], [7.341, 6.294, 5.744], [0.371, 0.977, 8.56], [4.192, 2.603, 11.414], [2.225, 0.093, 10.256], [2.702, 7.331, 5.421], [9.688, 4.899, 7.406], [8.979, 2.593, 8.38], [5.714, 4.137, 5.328], [2.062, 6.138, 11.112], [2.093, 4.163, 9.398], [8.259, 5.026, 9.582], [9.943, 1.676, 7.428], [3.828, 4.173, 11.428], [5.21, 1.019, 7.709], [4.191, 9.9, 11.98], [10.027, 0.904, 23.865], [6.473, 7.183, 20.054], [6.53, 9.72, 20.139], [1.278, 3.297, 21.849], [3.03, 4.714, 22.33], [1.278, 2.052, 23.437], [8.284, 7.296, 23.44], [10.015, 0.257, 18.353], [6.53, 4.715, 22.329], [4.809, 8.379, 19.69], [6.134, 8.45, 15.746], [8.187, 3.268, 19.701], [10.031, 4.105, 20.156], [4.726, 7.002, 15.706], [6.531, 4.513, 20.228], [8.289, 8.546, 21.857], [1.356, 9.613, 18.332], [1.279, 5.825, 22.05], [10.03, 9.96, 22.343], [1.281, 8.546, 21.856], [1.376, 8.203, 19.75], [8.224, 9.619, 18.144], [10.034, 8.592, 23.819], [3.029, 8.594, 23.813], [8.279, 2.049, 23.435], [3.027, 3.347, 23.805], [6.51, 2.022, 19.892], [6.617, 0.56, 18.424], [10.028, 3.345, 23.81], [4.778, 0.576, 22.046], [9.98, 9.739, 20.174], [8.019, 7.048, 18.049], [3.438, 5.524, 16.26], [1.387, 4.517, 18.115], [3.08, 5.708, 18.271], [2.981, 0.547, 18.547], [4.781, 5.829, 22.042], [10.069, 7.459, 16.152], [6.527, 3.346, 23.801], [3.06, 4.512, 20.127], [3.027, 9.962, 22.339], [6.531, 5.779, 18.601], [3.034, 6.152, 23.858], [3.021, 2.002, 19.985], [8.281, 0.572, 22.05], [3.394, 8.386, 15.363], [1.439, 10.12, 12.613], [3.158, 7.154, 19.85], [3.029, 0.906, 23.861], [2.746, 0.401, 16.485], [1.277, 0.574, 22.052], [4.776, 3.302, 21.846], [6.529, 9.963, 22.338], [3.086, 9.705, 20.193], [6.531, 6.152, 23.857], [0.993, 1.681, 18.53], [8.285, 3.297, 21.848], [8.282, 5.825, 22.046], [8.26, 8.304, 19.696], [4.768, 3.061, 19.71], [4.778, 2.052, 23.431], [4.782, 7.298, 23.436], [10.03, 6.15, 23.862], [10.031, 4.712, 22.334], [4.891, 4.437, 18.219], [1.281, 7.297, 23.441], [10.193, 10.328, 16.417], [6.532, 8.594, 23.81], [1.595, 7.128, 17.894], [4.78, 8.551, 21.854], [6.527, 0.906, 23.859], [1.384, 3.294, 19.7], [10.021, 5.999, 17.882], [6.659, 0.598, 16.446], [9.919, 5.778, 14.37], [4.8, 10.178, 15.906], [0.922, 1.756, 15.416], [4.935, 6.985, 17.884], [4.483, 3.354, 15.807], [8.4, 8.905, 15.661], [4.709, 1.692, 18.142], [8.589, 1.659, 18.576], [0.647, 2.866, 10.727], [5.707, 5.995, 14.235], [8.105, 4.499, 18.126], [1.378, 8.761, 16.272], [10.079, 7.202, 19.715], [4.746, 9.721, 18.138]]}, "structure_after_r2SCAN": {"cell_angstrom": [10.5, 10.5, 29.0], "elements": "O O O Si O O Si O O Si Si Si O O Si Si O Si O Si O Si Si Si O O Si O Si O O O Si Si O O Si O O Si O O Si O O O O O O O O O O Si O Si Si O O Si O O O O O O O O Si O O O O O O O Hf Hf Hf Hf Hf Hf O Hf O Hf O O O O Hf O Hf O O O Hf O O Hf O O O O O O Hf Hf O O O O Hf Hf O O O O O O O O O O Hf O O O O O Hf Hf Hf Hf O Hf O Hf O O O O O Hf Y O Tl Y Tl O Tl Y O O Tl O O Y O O", "tags": "1001000010000011101111011111001000101000010000101111001100011000011101012112222121111112122211222211221111112121212121112122212122112222121212211111111111111111", "positions_angstrom": [[9.647, 9.884, 13.529], [1.394, 6.51, 7.393], [8.62, 4.161, 5.135], [0.559, 6.652, 11.034], [8.257, 10.079, 8.675], [5.277, 7.773, 5.607], [3.845, 8.242, 6.175], [9.301, 0.424, 6.574], [4.976, 8.348, 10.081], [4.896, 7.31, 8.886], [1.675, 0.043, 8.761], [8.517, 4.153, 8.263], [9.757, 8.275, 7.307], [2.667, 0.768, 7.724], [8.306, 10.235, 10.316], [7.091, 2.46, 11.007], [5.749, 2.303, 11.943], [6.628, 7.547, 6.461], [4.259, 5.949, 9.513], [2.839, 0.127, 11.746], [4.122, 2.049, 9.903], [6.992, 6.941, 13.203], [4.367, 3.67, 6.178], [5.549, 8.981, 11.426], [9.768, 9.766, 10.867], [10.0, 5.446, 11.471], [8.423, 5.105, 11.164], [0.348, 7.806, 12.15], [2.022, 5.938, 6.01], [6.277, 7.185, 8.028], [7.002, 9.552, 11.002], [3.202, 4.806, 6.044], [3.911, 0.792, 6.713], [8.727, 9.536, 7.224], [6.516, 2.734, 9.498], [3.847, 7.892, 7.779], [10.509, 9.415, 12.319], [3.892, 2.138, 5.755], [4.679, 3.568, 7.767], [0.535, 7.675, 8.113], [0.061, 2.708, 6.304], [8.014, 3.621, 11.664], [7.195, 4.681, 5.806], [7.486, 8.92, 6.393], [1.434, 8.998, 8.357], [0.747, 5.16, 5.293], [8.317, 7.51, 13.861], [3.81, 9.864, 5.932], [0.091, 7.115, 9.564], [8.125, 1.252, 10.847], [5.822, 7.994, 12.662], [3.136, 1.687, 12.227], [7.202, 4.192, 7.344], [10.064, 4.243, 5.955], [7.406, 6.139, 11.824], [3.062, 5.113, 10.283], [5.148, 2.332, 8.696], [7.341, 6.294, 5.744], [0.371, 0.977, 8.56], [4.219, 2.622, 11.417], [2.28, 0.102, 10.234], [2.702, 7.331, 5.421], [9.688, 4.899, 7.406], [8.979, 2.593, 8.38], [5.714, 4.137, 5.328], [2.106, 6.19, 11.121], [2.107, 4.175, 9.452], [8.28, 5.033, 9.568], [9.943, 1.676, 7.428], [3.858, 4.193, 11.458], [5.21, 1.019, 7.709], [4.324, 9.964, 11.911], [10.447, 1.463, 23.392], [6.875, 7.735, 19.56], [6.934, 10.281, 19.669], [1.698, 3.856, 21.376], [3.45, 5.274, 21.857], [1.698, 2.611, 22.963], [8.704, 7.856, 22.967], [10.436, 0.809, 17.88], [6.95, 5.275, 21.856], [5.199, 8.941, 19.228], [6.448, 8.961, 15.292], [8.602, 3.83, 19.23], [10.444, 4.685, 19.677], [5.004, 7.568, 15.337], [6.951, 5.087, 19.743], [8.709, 9.105, 21.384], [1.779, 10.171, 17.858], [1.699, 6.384, 21.576], [10.45, 10.52, 21.87], [1.701, 9.106, 21.383], [1.775, 8.783, 19.296], [8.647, 10.17, 17.718], [10.454, 9.152, 23.346], [3.449, 9.154, 23.34], [8.699, 2.609, 22.962], [3.447, 3.906, 23.332], [6.933, 2.598, 19.442], [7.035, 1.125, 17.983], [10.448, 3.905, 23.337], [5.198, 1.136, 21.573], [10.418, 10.302, 19.708], [8.407, 7.634, 17.532], [3.688, 6.112, 15.835], [1.786, 5.05, 17.666], [3.452, 6.262, 17.857], [3.407, 1.106, 18.07], [5.201, 6.388, 21.568], [10.485, 7.897, 15.73], [6.947, 3.905, 23.327], [3.466, 5.063, 19.665], [3.447, 10.522, 21.866], [6.931, 6.334, 18.104], [3.454, 6.711, 23.385], [3.445, 2.565, 19.496], [8.701, 1.132, 21.577], [3.724, 8.982, 14.938], [1.571, 10.041, 12.569], [3.561, 7.719, 19.424], [3.449, 1.466, 23.388], [3.172, 1.013, 16.03], [1.697, 1.134, 21.578], [5.196, 3.862, 21.373], [6.949, 10.523, 21.865], [3.494, 10.27, 19.728], [6.951, 6.712, 23.384], [1.393, 2.239, 18.063], [8.705, 3.856, 21.375], [8.702, 6.385, 21.573], [8.658, 8.849, 19.243], [5.191, 3.626, 19.228], [5.198, 2.612, 22.957], [5.202, 7.858, 22.963], [10.45, 6.71, 23.389], [10.451, 5.271, 21.861], [5.29, 5.013, 17.739], [1.701, 7.857, 22.968], [10.591, 10.829, 15.967], [6.952, 9.154, 23.337], [1.968, 7.674, 17.503], [5.2, 9.11, 21.381], [6.947, 1.465, 23.386], [1.794, 3.832, 19.241], [10.438, 6.509, 17.502], [7.101, 1.048, 16.01], [10.064, 5.993, 14.296], [5.2, 10.763, 15.435], [1.354, 2.338, 15.06], [5.286, 7.557, 17.429], [4.811, 4.031, 15.23], [8.67, 9.302, 15.438], [5.163, 2.239, 17.691], [9.005, 2.217, 18.119], [0.675, 2.85, 10.774], [6.107, 6.129, 14.298], [8.512, 5.063, 17.658], [1.719, 9.256, 15.816], [10.458, 7.771, 19.279], [5.129, 10.27, 17.673]]}, "run_times": ["melt and quench of 2 cells with the learned potential PET-MAD, 64 runs (160 atoms): 2,143 to 5,660 s each on 4 vCPUs (AMD EPYC, Intel Xeon).", "r²SCAN relaxation, 124 runs (160 atoms): 97 to 1,588 s each on 16 vCPUs (AMD EPYC, Intel Xeon).", "HSE06 single point, 4 runs (160 atoms): 531 to 1,010 s each on 16 vCPUs (AMD EPYC, Intel Xeon)."]}